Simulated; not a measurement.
{"formula": "CsHgAlF6", "space_group": "Imma", "property": "spin–orbit splittings at the band edges", "method": {"name": "r²SCAN with spin–orbit coupling", "program": "dft", "known_error": "In our tests on 11 semiconductors with no atom heavier than tellurium, r²SCAN's split-off energies were typically 5% under the measured ones (in Carrier and Wei, arXiv:cond-mat/0403409), while its gaps are usually too narrow, and its spin splittings have had only one test against measurement (Sakano et al., arXiv:1205.3005)."}, "notes": ["The bands, and so the gap, were made self-consistent with spin–orbit coupling, with no atom moved.", "The crystal has an inversion, which with time reversal keeps every level twofold, so no band's spins are split.", "The remaining notes are on the crystal's structure and ground state.", "The gap of a halide in r²SCAN is typically 25 to 35% too narrow, by our tests.", "With spin–orbit coupling a gap in r²SCAN is usually too narrow, so it needn't be nearer the real one than the gap without."], "caution": "The crystal's structure or ground state is in some doubt; see the notes after the results.", "structure": {"cell": {"a": 7.695, "b": 7.279, "c": 10.292}, "sites": [["Cs", "4e", 0, 0.25, 0.6497], ["Hg", "4c", 0.25, 0.25, 0.25], ["Al", "4a", 0, 0, 0], ["F", "4e", 0, 0.25, 0.3553], ["F", "4e", 0, 0.25, 1.0121], ["F", "16j", 0.165, -0.0092, 0.1237]], "relaxed_in": "r²SCAN", "starting_structure": "a guess, made by putting other elements into a known structure and scaling its cell"}, "values": {"r²SCAN_gap_without_the_coupling_eV": 3.24, "r²SCAN_gap_with_the_coupling_eV": 3.11, "valence_top_at": "Γ", "conduction_bottom_at": "Γ", "valence_spin_splitting_meV": 0, "valence_spin_splitting_coefficient_α_eV_Å": 0, "conduction_spin_splitting_meV": 0, "conduction_spin_splitting_coefficient_α_eV_Å": 0}, "ground_state": {"method": "r²SCAN", "program": "dft", "energy_above_hull_meV_per_atom": 0, "magnetic_order": "none"}, "notes_on_the_results": {"notes": ["Without the coupling, neither edge is a threefold level that lies clear of the other bands, so no split-off energy is given.", "The remaining notes are on the crystal's structure and ground state.", "The crystal's relaxation moved far from the starting structure."]}, "run_times": {"this_property": ["r²SCAN+SOC single point with band energies (18 atoms, 45 k-points, with a search for the band edges over many further k-points): 15 s on 16 vCPUs (Intel Xeon)."]}}